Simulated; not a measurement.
{"formula": "Al2TiI6Br2", "space_group": "C2/m", "property": "magnetic ground state among collinear orders", "method": {"name": "r²SCAN+U+rVV10 (U = 1.4 eV on Ti)", "program": "dft", "known_error": "On oxides and halides with a U in our tests, it told rightly whether a magnet has a net moment or is an antiferromagnet in 158 of 184, missed measured ordered moments by 0.3 μB on average, and gave an order to 10 of 11 that really have none. Its competing phases and elements may have used any of our builds. Put on one zero, their energies agreed within 0.13 meV per atom in nine of ten, but about one magnetic run in fifty ended in another state."}, "notes": ["The moments are spins alone, and a site's is that within a sphere whose radius is about 0.4 of its atom's shortest bond.", "The values with spin–orbit coupling rest on a further run, with no atom moved and the spins started along c. All the others leave it out.", "In our tests on five chlorides and bromides, the gap in r²SCAN with a U was up to 1.5 eV too narrow."], "caution": "Some of these results are doubtful; see the notes after them.", "structure": {"cell": {"a": 13.123, "b": 9.782, "c": 6.52, "beta": 96.51}, "sites": [["Al", "4i", 0.1951, 0, 0.6324], ["Ti", "2a", 0, 0, 0], ["I", "4i", 0.3833, 0, 0.7463], ["I", "8j", 0.1026, 0.206, 0.7681], ["Br", "4i", 0.1774, 0, 0.2694]], "relaxed_in": "r²SCAN+U+rVV10 (U = 1.4 eV on Ti)", "starting_structure": "a calculated one from the Open Quantum Materials Database"}, "values": {"magnetic_order": "antiferromagnetic", "kind_of_order_is_decided_in_this_method": true, "net_moment_μB_per_formula_unit": 0.0, "site_moments_μB": {"Ti": [1.64, -1.64]}, "with_spin_orbit": {"sizes_of_spin_moments_μB": {"Ti": 1.64}}, "without_it_on_the_same_k_points": {"sizes_of_spin_moments_μB": {"Ti": 1.64}}, "list_of_orders": [{"order": "the ground state's order (spins opposed in all of the Ti–Ti pairs at 6.52 Å and all at 8.18 Å)", "energy_meV_per_magnetic_atom": -1.7}, {"order": "spins opposed in all of the Ti–Ti pairs at 6.52 Å and none at 8.18 Å", "energy_meV_per_magnetic_atom": -1.7}, {"order": "spins opposed in all of the Ti–Ti pairs at 6.52 Å and half at 8.18 Å", "energy_meV_per_magnetic_atom": -1.7}, {"order": "parallel spins", "energy_meV_per_magnetic_atom": 0}]}, "ground_state": {"method": "r²SCAN+U+rVV10", "program": "dft", "energy_above_hull_meV_per_atom": 0}, "notes_on_the_results": {"notes": ["By their coarse meshes of k-points, the list's energies can be several meV off.", "Spins are opposed in all of the Ti–Ti pairs at 6.52 Å and in all at 8.18 Å. With its spins parallel, the net moment is 2.00 μB per formula unit, which counts the spin outside the spheres too.", "This is the lowest state found from 11 collinear starts. The list's distances and energies, per Ti, are from rougher runs with fewer k-points, on the structure relaxed from parallel spins. With the full k-points, and relaxed only where that promised a gain, this state lies 1.7 meV per Ti below parallel spins. Relaxing this order promised next to no gain, so its structure is the one to which the parallel start relaxed. The list leaves out further states, from 0.0 up.", "The electrons with a U may settle in several states, and this is the lowest that a search found in this cell."]}}